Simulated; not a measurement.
{"formula": "Li8Fe4O11", "space_group": "P1", "property": "effective masses", "method": {"name": "r²SCAN+U without spin–orbit coupling or phonons, as the bare bands' conductivity masses, averaged over each edge's carriers at 300 K", "program": "The DFT code and BoltzTraP2 26.3.1"}, "notes": ["A carrier's mass is the harmonic mean over directions.", "The distance to the next band is the least at one k-point, among the states within 0.1 eV of the edge.", "The moments are held in their order, which a real crystal may have lost at 300 K. Another order, even of nearly the same energy, can halve or double a heavy mass.", "Values are capped at 50 mₑ. A heavier mass is only rough, and the interpolation's noise can make it far too light.", "The calculated cell is nearly 4 copies of a smaller one. That folds the bands, so the next band can be the same one, brought from another wavevector.", "These masses can depend strongly on the U, and with the same U two codes differed by a quarter in one of our tests. Real carriers in such a crystal may hop as small polarons, which are left out.", "The remaining notes are on the crystal's structure and ground state.", "In our tests on oxides, the gap in r²SCAN with a U missed measured ones by 0.5 eV on average, and was about as often too wide as too narrow.", "r²SCAN+U can choose the wrong magnetic order, or give one to a crystal that really has none."], "caution": "Some of these results are doubtful; see the notes after them.", "structure": {"cell": {"a": 5.025, "b": 5.068, "c": 8.807, "alpha": 74, "beta": 83.59, "gamma": 79.1}, "sites": [["Li", "1a", 0, 0, 0], ["Li", "1a", -0.0016, 0.546, 0.3997], ["Li", "1a", 0.0202, 0.2705, 0.7124], ["Li", "1a", 0.2592, 0.0151, 0.4783], ["Li", "1a", 0.4795, 0.4395, 0.5397], ["Li", "1a", 0.5016, 0.1058, 0.8756], ["Li", "1a", 0.5608, 0.7611, 0.2045], ["Li", "1a", 0.7622, 0.5365, 0.9595], ["Fe", "1a", 0.2564, 0.6896, 0.7878], ["Fe", "1a", 0.2669, 0.4096, 0.116], ["Fe", "1a", 0.7248, 0.1902, 0.2998], ["Fe", "1a", 0.7605, 0.8436, 0.6254], ["O", "1a", 0.1206, 0.6369, 0.5892], ["O", "1a", 0.1527, 0.3517, 0.9189], ["O", "1a", 0.3634, 0.753, 0.0107], ["O", "1a", 0.3688, 0.393, 0.331], ["O", "1a", 0.3806, 0.0222, 0.6798], ["O", "1a", 0.603, 0.5033, 0.7495], ["O", "1a", 0.6319, 0.1467, 0.1091], ["O", "1a", 0.6515, 0.8381, 0.4064], ["O", "1a", 0.8578, 0.2028, 0.4844], ["O", "1a", 0.8892, 0.4893, 0.1878], ["O", "1a", 0.9062, 0.8935, 0.8208]], "relaxed_in": "r²SCAN+U (U = 2.5 eV on Fe)", "starting_structure": "a calculated one from the Open Quantum Materials Database"}, "values": {"electron_mass_mₑ": 21, "electron_masses_by_direction_mₑ": {"at 8° from b": 10, "at 6° from the normal to the bc plane": 32, "at 8° from the normal to the ab plane": "over 50"}, "electron_density_of_states_mass_mₑ": 13, "effective_density_of_conduction_states_at_300_K_per_cm3": 1.2e+21, "distance_to_the_next_conduction_band_of_its_spin_eV": 0.15, "hole_mass_mₑ": 35, "hole_masses_by_direction_mₑ": {"at 12° from [1−10]": 24, "at 19° from c": 37, "at 31° from [110]": "over 50"}, "hole_density_of_states_mass_mₑ": 14, "effective_density_of_valence_states_at_300_K_per_cm3": 1.3e+21, "distance_to_the_next_valence_band_of_its_spin_eV": 0.04}, "ground_state": {"method": "r²SCAN+U", "program": "dft", "energy_above_hull_meV_per_atom": 31, "magnetic_order": "antiferromagnetic"}, "notes_on_the_results": {"notes": ["Electrons: 10.2 mₑ at 8° from b, 31.5 at 6° from the normal to the bc plane and 70 at 8° from the normal to the ab plane, with a harmonic mean of 20.8. Their density-of-states mass, with all bands and valleys, is 13.1 mₑ. At the edge's own wavevector, the next band of its spin lies 0.20 eV higher. Among the states within 0.1 eV of the edge, that vertical distance falls to about 0.15 eV.", "Holes: 24.5 mₑ at 12° from [1−10], 36.6 at 19° from c and 58 at 31° from [110], with a harmonic mean of 35.2. Their density-of-states mass, with all bands and valleys, is 14.2 mₑ. At the edge's own wavevector, the next band of its spin lies 0.24 eV lower. Among the states within 0.1 eV of the edge, that vertical distance falls to about 0.04 eV.", "The gap of these bands, 1.00 eV, is well under HSE06's, 2.17, but HSE06 can overstate the gaps of such compounds, so either may be the nearer."], "on_the_method": {"known_error": "We have no test on magnets or on bands as narrow as its electrons' and holes', whose masses depend strongly on the functional and the U, and whose real carriers often hop as small polarons."}}, "run_times": {"this_property": ["r²SCAN+U single point with band energies, 5 runs (46 atoms, 112 k-points, spin-polarised): from 4.8 min (bands at 1 k-point) to 21 min (bands at 304 k-points) on 16 vCPUs (Intel Xeon), summing to 53 min.", "BoltzTraP2, band interpolation and Boltzmann transport (46 atoms, 12 bands, 332 irreducible k-points): 4 s on 4 vCPUs (AMD EPYC).", "Together these used 14 vCPU-hours."]}}